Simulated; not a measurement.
{"material": "amorphous SiO₂/largely crystalline HfO₂ with an oxide layer of 75% Ti and 25% W", "family": "dipole layers between amorphous silica and largely crystalline hafnia", "design": {"dopant": "W", "codopant": "Ti", "share": 75}, "added_cations_1e14_per_cm2": {"Ti": 5.44, "W": 1.81}, "method": "Learned potentials made this structure. NEP89 quenched the two films, and PET-MAD relaxed them, and then, with every mass set to 25 u, melted the middle of the stack at 5000 K, held it at 3200 K for 4.5 ps, cooled it to 1400 K in 9 ps and then to 100 K, and relaxed it. r²SCAN at 500 eV (PAW, Γ point, dipole correction) then relaxed it for up to 12 steps, towards 0.12 eV/Å. Atoms tagged 0 stayed where the potentials put them, and those tagged 2 moved as one body. The undoped stacks' and crystalline oxides' values were calculated beforehand in the DFT code, with the same PAW files. A threshold shift is the vacuum step of a blank, which is the same stack with a layer of HfO₂, less this stack's.", "check_against_measurements": "This method missed its check: for six elements, differences between mean shifts were 0.32 V off, where 0.25 was allowed and predicting no change gives 0.44. That supports a large change's direction, and not its size. The other quantities are unchecked. Measured with Ti alone, in other stacks: about +0.25 V for 1 nm of its oxide (Maeng et al., Applied Physics Letters 96, 082905, 2010). No measured shift was compared for W.", "limits": "There is no silicon channel, gate metal or fixed charge, and the layer was put at the interface by hand. The potentials have no explicit long-range electrostatics. PET-MAD's energies favour large dipoles more than r²SCAN's do, so it probably exaggerates differences between layers. The slab's free faces can set its gap. The melt's height is fixed by an assumed volume for each oxide, which the added thickness mostly repeats.", "note": "This is one small glass. Its step scatters from glass to glass by 0.6 to 1.2 V, depending on the layer, so only the mean of many is a prediction. A state's shares are as the DFT code divides it among the atoms, and another division would give other shares.", "zero_of_the_shifts": "The blank only adds HfO₂ to HfO₂, which should shift nothing, yet its vacuum step lies 0.26 ± 0.05 V from that of the stack with no layer, for an unknown cause. So the zero of these shifts is unsure by about that much, and those from the blank were mostly more negative than the measured ones. This layer's mean shift is negative from the blank and positive from the stack with no layer, so the calculation doesn't show which way it moves a threshold.", "threshold_shift_of_all_cells_V": {"mean": -0.244, "standard_error": 0.078, "cells": 125, "mean_from_the_stack_with_no_layer": 0.011}, "r2SCAN": {"vacuum_step_hafnia_less_silica_eV": -1.032, "slab_gap_eV": 2.444, "highest_filled_state_shares": {"O": 0.95, "Si": 0.0, "Hf": 0.05, "W": 0.0, "Ti": 0.0}, "lowest_empty_state_shares": {"O": 0.32, "Si": 0.01, "Hf": 0.02, "W": 0.37, "Ti": 0.28}, "threshold_shift_V": -0.613, "largest_force_left_eV_per_angstrom": 0.083, "dopants": {"Ti": {"effective_coordination_number": 4.27, "oxygen_bond_angstrom": 1.843, "share_of_its_oxygens_on_Si": 0.5, "share_of_its_oxygens_on_Hf": 0.38}, "W": {"effective_coordination_number": 4.34, "oxygen_bond_angstrom": 1.81, "share_of_its_oxygens_on_Si": 0.22, "share_of_its_oxygens_on_Hf": 0.44}}, "Si_O_Si_bridges": 40, "oxygens_on_one_Si": 16, "O_O_bonds": 0}, "structure_from_the_learned_potentials": {"cell_angstrom": [10.5, 10.5, 29.0], "elements": "O Si Si O O Si Si O O Si O O Si O O O O O Si O O O O O O O O O Si O O Si O O O Si Si O O O Si O O O Si O O Si O O Si Si Si O Si O O O O Si O O Si Si Si O Si Si O O O O O O Hf O Hf Hf O O O O Hf Hf O Hf O O O O O O Hf Hf O O Hf Hf O O Hf O O Hf Hf O O O O Hf Hf O O Hf O O Hf O O O O O Hf O O Hf O Hf O Hf O O O O Hf O O O Hf O O O O Hf W O O O Ti O O O O O O O O O Ti Ti O O O O Ti O W Ti O Ti", "tags": "01110100000101101000111101010101000000001111011110100011100101011101100111221122212122111222121122112212222111121121112212121211122222121122112111111111111111111111111111", "positions_angstrom": [[0.079, 10.281, 7.499], [7.499, 3.473, 11.551], [6.66, 5.877, 10.325], [1.002, 3.599, 9.656], [1.404, 2.57, 7.295], [6.51, 3.292, 8.917], [5.028, 10.358, 6.863], [2.867, 2.865, 5.185], [10.083, 4.404, 7.519], [9.795, 4.608, 5.907], [2.537, 8.238, 8.267], [5.132, 2.612, 9.486], [1.362, 2.436, 5.674], [7.554, 8.929, 11.607], [2.682, 0.136, 9.585], [9.0, 10.304, 5.34], [7.24, 7.204, 9.631], [5.268, 10.115, 8.442], [1.043, 3.939, 8.095], [8.203, 4.44, 5.556], [8.644, 9.286, 9.237], [5.427, 6.335, 11.264], [10.333, 0.789, 9.702], [0.706, 8.945, 9.888], [4.459, 1.349, 6.56], [1.242, 10.499, 11.853], [0.972, 0.906, 5.283], [4.339, 8.462, 10.125], [0.024, 10.211, 5.862], [0.536, 2.549, 12.113], [4.045, 9.175, 6.33], [7.936, 9.657, 12.992], [6.815, 3.069, 7.339], [0.403, 8.743, 5.34], [2.076, 5.134, 7.7], [9.358, 0.05, 8.551], [3.682, 5.298, 7.922], [0.218, 3.483, 5.147], [10.279, 6.094, 5.458], [7.656, 1.917, 5.22], [4.084, 6.936, 10.604], [7.079, 6.766, 16.516], [7.639, 5.086, 11.337], [2.941, 3.277, 11.382], [0.621, 7.326, 6.08], [3.748, 5.788, 9.489], [0.656, 5.01, 11.824], [4.246, 10.037, 9.764], [4.758, 0.455, 11.006], [2.228, 7.192, 5.87], [6.418, 5.317, 16.239], [4.264, 2.882, 6.031], [7.805, 0.562, 6.085], [8.265, 0.832, 7.63], [1.174, 10.448, 10.219], [5.975, 3.055, 11.99], [6.308, 4.899, 9.084], [6.435, 10.212, 6.081], [4.238, 3.925, 7.288], [0.334, 6.527, 11.355], [4.31, 6.599, 7.169], [9.404, 7.164, 10.927], [3.308, 7.849, 6.879], [1.349, 3.642, 11.238], [1.143, 7.763, 8.91], [7.674, 2.853, 10.02], [7.058, 3.302, 5.768], [8.278, 8.187, 10.358], [1.178, 6.544, 9.959], [5.545, 3.432, 5.152], [0.199, 7.421, 7.665], [8.489, 3.205, 12.794], [9.478, 7.126, 20.034], [4.168, 5.39, 18.476], [4.23, 3.742, 22.327], [0.348, 3.745, 23.802], [6.023, 8.927, 19.733], [3.334, 3.415, 18.75], [5.646, 5.497, 21.845], [3.116, 5.492, 22.039], [2.79, 0.24, 23.85], [4.778, 1.963, 18.16], [6.894, 1.991, 23.428], [0.282, 5.657, 19.757], [8.367, 5.492, 22.04], [6.895, 8.99, 23.428], [2.043, 0.85, 16.674], [9.799, 0.561, 20.06], [9.859, 7.92, 16.488], [8.039, 7.24, 23.852], [5.599, 3.745, 23.8], [5.643, 1.995, 21.842], [0.896, 2.518, 16.074], [1.645, 8.989, 23.429], [7.733, 9.094, 18.35], [9.674, 3.726, 20.157], [1.644, 5.491, 23.43], [4.231, 7.242, 22.329], [9.829, 0.006, 17.354], [2.271, 6.289, 16.842], [1.644, 1.991, 23.428], [0.349, 0.244, 23.801], [2.226, 9.045, 17.816], [9.482, 3.742, 22.328], [9.481, 7.243, 22.328], [0.348, 7.246, 23.804], [0.394, 1.996, 21.844], [10.416, 2.651, 17.909], [7.683, 1.779, 18.252], [8.454, 7.233, 17.978], [5.797, 5.347, 19.72], [3.117, 8.991, 22.04], [9.575, 5.866, 14.375], [8.516, 3.645, 18.401], [8.04, 0.24, 23.85], [1.778, 6.877, 19.58], [0.615, 2.146, 19.766], [4.605, 3.596, 20.275], [2.789, 7.238, 23.852], [3.116, 1.993, 22.039], [6.888, 6.963, 19.343], [8.366, 8.992, 22.04], [3.635, 0.213, 18.04], [2.79, 3.741, 23.853], [7.104, 4.563, 14.987], [9.48, 0.242, 22.327], [4.722, 8.908, 18.187], [6.059, 1.868, 19.768], [4.562, 0.163, 20.043], [4.23, 0.242, 22.327], [5.598, 0.246, 23.8], [0.396, 5.496, 21.845], [8.367, 1.993, 22.038], [5.598, 7.245, 23.803], [3.301, 7.318, 18.544], [0.395, 8.995, 21.844], [1.194, 8.568, 14.786], [4.531, 7.287, 20.212], [6.895, 5.491, 23.429], [5.645, 8.995, 21.845], [9.505, 5.42, 18.058], [7.096, 3.721, 19.915], [8.04, 3.741, 23.852], [0.876, 9.679, 16.495], [4.777, 10.492, 14.213], [9.54, 3.258, 15.577], [3.69, 9.179, 13.657], [2.392, 1.522, 19.146], [2.374, 7.787, 13.354], [6.529, 10.152, 13.726], [3.011, 7.139, 11.794], [4.229, 1.482, 13.522], [2.926, 6.348, 14.289], [7.104, 0.172, 20.1], [4.588, 0.095, 15.964], [4.783, 5.163, 15.849], [2.682, 3.553, 16.85], [1.644, 4.115, 14.836], [8.75, 4.226, 14.33], [0.119, 1.016, 12.901], [6.729, 4.548, 17.654], [0.512, 1.028, 14.674], [1.689, 3.976, 19.699], [8.67, 8.632, 13.999], [8.601, 0.215, 18.697], [8.904, 0.402, 12.7], [2.916, 5.13, 15.686], [4.539, 2.306, 11.19], [0.63, 7.416, 12.716], [9.984, 7.588, 14.648]]}, "structure_after_r2SCAN": {"cell_angstrom": [10.5, 10.5, 29.0], "elements": "O Si Si O O Si Si O O Si O O Si O O O O O Si O O O O O O O O O Si O O Si O O O Si Si O O O Si O O O Si O O Si O O Si Si Si O Si O O O O Si O O Si Si Si O Si Si O O O O O O Hf O Hf Hf O O O O Hf Hf O Hf O O O O O O Hf Hf O O Hf Hf O O Hf O O Hf Hf O O O O Hf Hf O O Hf O O Hf O O O O O Hf O O Hf O Hf O Hf O O O O Hf O O O Hf O O O O Hf W O O O Ti O O O O O O O O O Ti Ti O O O O Ti O W Ti O Ti", "tags": "01110100000101101000111101010101000000001111011110100011100101011101100111221122212122111222121122112212222111121121112212121211122222121122112111111111111111111111111111", "positions_angstrom": [[0.079, 10.281, 7.499], [7.558, 3.418, 11.494], [6.709, 5.845, 10.319], [1.04, 3.582, 9.653], [1.404, 2.57, 7.295], [6.509, 3.266, 8.911], [5.028, 10.358, 6.863], [2.867, 2.865, 5.185], [10.083, 4.404, 7.519], [9.795, 4.608, 5.907], [2.537, 8.238, 8.267], [5.147, 2.564, 9.475], [1.362, 2.436, 5.674], [7.611, 8.862, 11.595], [2.703, 0.122, 9.542], [9.0, 10.304, 5.34], [7.301, 7.152, 9.598], [5.268, 10.115, 8.442], [1.043, 3.939, 8.095], [8.203, 4.44, 5.556], [8.661, 9.27, 9.223], [5.483, 6.338, 11.248], [10.345, 0.771, 9.705], [0.718, 8.926, 9.883], [4.459, 1.349, 6.56], [1.333, 10.458, 11.811], [0.972, 0.906, 5.283], [4.382, 8.451, 10.104], [0.024, 10.211, 5.862], [0.651, 2.525, 12.117], [4.045, 9.175, 6.33], [8.032, 9.581, 12.973], [6.815, 3.069, 7.339], [0.403, 8.743, 5.34], [2.076, 5.134, 7.7], [9.358, 0.05, 8.551], [3.682, 5.298, 7.922], [0.218, 3.483, 5.147], [10.279, 6.094, 5.458], [7.656, 1.917, 5.22], [4.141, 6.922, 10.57], [7.312, 6.567, 16.406], [7.689, 5.039, 11.318], [3.014, 3.308, 11.367], [0.621, 7.326, 6.08], [3.786, 5.762, 9.48], [0.699, 4.986, 11.811], [4.259, 10.026, 9.759], [4.766, 0.427, 11.016], [2.228, 7.192, 5.87], [6.634, 5.139, 16.106], [4.264, 2.882, 6.031], [7.805, 0.562, 6.085], [8.265, 0.832, 7.63], [1.2, 10.429, 10.186], [6.04, 3.02, 11.961], [6.316, 4.868, 9.095], [6.435, 10.212, 6.081], [4.238, 3.925, 7.288], [0.384, 6.5, 11.332], [4.31, 6.599, 7.169], [9.45, 7.128, 10.908], [3.308, 7.849, 6.879], [1.417, 3.632, 11.229], [1.151, 7.747, 8.904], [7.704, 2.811, 9.961], [7.058, 3.302, 5.768], [8.324, 8.146, 10.332], [1.196, 6.508, 9.921], [5.545, 3.432, 5.152], [0.199, 7.421, 7.665], [8.615, 3.081, 12.648], [9.712, 6.915, 19.848], [4.371, 5.184, 18.325], [4.445, 3.519, 22.157], [0.564, 3.522, 23.632], [6.223, 8.711, 19.567], [3.542, 3.216, 18.577], [5.861, 5.274, 21.674], [3.331, 5.269, 21.869], [3.005, 0.018, 23.68], [4.977, 1.76, 18.002], [7.109, 1.768, 23.258], [0.505, 5.417, 19.592], [8.582, 5.27, 21.87], [7.11, 8.768, 23.258], [2.239, 0.689, 16.546], [9.999, 0.343, 19.9], [10.065, 7.757, 16.413], [8.254, 7.018, 23.681], [5.814, 3.522, 23.63], [5.858, 1.772, 21.672], [1.133, 2.384, 15.927], [1.86, 8.767, 23.259], [7.923, 8.878, 18.216], [9.881, 3.499, 19.99], [1.86, 5.268, 23.26], [4.447, 7.02, 22.159], [9.996, -0.16, 17.22], [2.47, 6.112, 16.702], [1.86, 1.768, 23.258], [0.564, 0.022, 23.631], [2.41, 8.871, 17.73], [9.697, 3.519, 22.158], [9.696, 7.021, 22.158], [0.563, 7.024, 23.634], [0.609, 1.773, 21.674], [10.63, 2.461, 17.728], [7.877, 1.578, 18.101], [8.692, 7.027, 17.888], [6.004, 5.137, 19.557], [3.332, 8.768, 21.87], [9.718, 5.775, 14.267], [8.718, 3.437, 18.241], [8.255, 0.018, 23.68], [1.998, 6.64, 19.44], [0.814, 1.926, 19.599], [4.819, 3.38, 20.1], [3.005, 7.016, 23.682], [3.331, 1.771, 21.868], [7.112, 6.746, 19.228], [8.582, 8.77, 21.87], [3.834, 0.011, 17.916], [3.006, 3.518, 23.683], [7.321, 4.38, 14.855], [9.696, 0.02, 22.156], [4.93, 8.703, 18.012], [6.265, 1.672, 19.606], [4.764, -0.05, 19.882], [4.445, 0.02, 22.157], [5.813, 0.023, 23.63], [0.611, 5.274, 21.675], [8.582, 1.77, 21.868], [5.813, 7.022, 23.633], [3.496, 7.118, 18.394], [0.61, 8.772, 21.674], [1.338, 8.452, 14.721], [4.74, 7.081, 20.041], [7.11, 5.268, 23.259], [5.86, 8.772, 21.675], [9.718, 5.195, 17.901], [7.313, 3.519, 19.764], [8.256, 3.518, 23.682], [1.07, 9.534, 16.427], [4.863, 10.452, 14.088], [9.791, 3.124, 15.373], [3.768, 9.156, 13.502], [2.596, 1.318, 19.009], [2.48, 7.73, 13.299], [6.623, 10.126, 13.649], [3.018, 7.094, 11.703], [4.308, 1.481, 13.482], [3.15, 6.297, 14.18], [7.294, -0.032, 19.956], [4.725, -0.042, 15.836], [5.005, 5.037, 15.695], [2.907, 3.405, 16.671], [1.872, 4.003, 14.65], [8.96, 4.103, 14.175], [0.209, 0.964, 12.848], [6.921, 4.328, 17.499], [0.695, 0.878, 14.576], [1.892, 3.757, 19.524], [8.755, 8.553, 13.983], [8.768, 0.003, 18.564], [9.007, 0.312, 12.668], [3.138, 5.0, 15.506], [4.577, 2.286, 11.194], [0.7, 7.395, 12.677], [10.096, 7.488, 14.576]]}, "run_times": ["melt and quench of 2 cells with the learned potential PET-MAD, 64 runs (170 atoms): 3,708 to 6,446 s each on 4 vCPUs (AMD EPYC).", "r²SCAN relaxation, 128 runs (170 atoms): 111 to 1,023 s each on 16 vCPUs (AMD EPYC, Intel Xeon).", "HSE06 single point, 4 runs (170 atoms): 633 to 946 s each on 16 vCPUs (AMD EPYC, Intel Xeon)."]}